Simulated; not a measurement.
{"subject": "Segregation of Mg in place of Ir to the Σ3 (112)[1-10] symmetric tilt boundary of IrAl (CsCl type)", "series": ["Guests in place of Ir at the Σ3 (112)[1-10] symmetric tilt boundary of IrAl (CsCl type), in which the guest changes", "Mg in place of Ir at the grain boundaries of IrAl (CsCl type), in which the boundary changes"], "method": "Plane-wave PAW r²SCAN, at a cutoff of 570 eV, with no spin–orbit coupling, zero-point energy or entropy. The periodic cell has 160 sites and one guest for every 0.88 nm² of the boundary, 9.9 Å from its images. Its size is fixed, and its second boundary, whose atoms are held, is 12.4 Å away. The learned potential PET-MAD proposed forms at the boundary from 30 starts. r²SCAN relaxed 3 of those forms, mostly the likeliest to be lowest. The perfect crystal, in a cell of 128 sites, was searched likewise. Throughout, the perfect crystal included, the guest replaces one Ir atom. It may prefer another sort of site, which isn't compared here. A guest beside a vacancy wasn't tried, and a large one may lie lower there. Relaxations ran to 0.015 eV/Å, looser than the program's default, on 4 k-points with a Gaussian smearing of 0.25 eV. Each energy is a single point on 27 k-points, at a smearing of 0.15 eV, with a search for lower electronic states, extrapolated to no smearing. In those the program solves a few k-points and interpolates to the rest, which isn't its default, and the search's trials take a coarser mesh. The other cells' meshes are about as dense. The other methods are such single points on r²SCAN's lowest structures, scaled to their own volume of IrAl: PBEsol (330 eV, lengths × 0.9984) and RPBE (330 eV, lengths × 1.0128). Neighbours are an element's atoms up to 1.25 times as far as its nearest. A segregation energy is a form's energy less that of the guest's lowest form in the perfect crystal, so a negative one means that the boundary binds it. Whether the guest would dissolve or precipitate isn't tested.", "known_errors": "In our tests on 6 cases in conducting compounds, twice the area moved the lowest segregation energy by 0.03 eV on average (3% of the mean size, and at most 0.05 eV), and the change in the work of separation by 0.02 eV on average (2% of the mean size, and at most 0.03 eV). Harder searches on other potentials found a form over 0.05 eV lower, in the bulk or at the boundary, in 1 of 20 random cases, and on the faces in 1 of 20. The wider cells were of NiAl, RuAl and TiN, the searches were in those, ZrN and TaN, and neither had a silicide or an antisite. Perfect IrAl is barely stable against vacancies, and in r²SCAN slightly unstable. ", "lab_check": "Too few measurements could be compared to pass or fail our segregation energies in conducting compounds. Against the only one, a loosely measured free energy in NiAl, r²SCAN bound the guest too strongly, by 438% of the measured size.", "clean_boundary": {"method": "r²SCAN", "crystal": "CsCl type", "sigma": 3, "disorientation_deg": 60.0, "energy_J_m2": 0.603, "excess_volume_A": 0.17, "work_of_separation_J_m2": 4.16, "roomiest_hole_radius_A": 1.9, "roomiest_hole_radius_in_the_bulk_A": 1.67, "repeat_in_coincidence_cells": 1, "found_by": "A search of 1,282 trials on interatomic potentials, ranked by the learned PET-MAD, varied the grains' slide, the boundary's number of atoms and its repeat, at the crystal's composition. r²SCAN relaxed the lowest candidates, and this is the lowest of those that ended soundly, or the simplest that ties with it."}, "in_the_perfect_crystal": [{"form": "in place of Ir", "r²SCAN": {"site_without_the_guest": {"neighbours": "8 Al at a mean 2.59 Å and 6 Ir at a mean 2.99 Å", "Voronoi_volume_A3": 13.4}, "guest_to_neighbours_A": {"Al": [2.64, 2.64, 2.64, 2.64, 2.64, 2.64, 2.64, 2.64], "Ir": [2.97, 2.97, 2.97, 2.97, 2.97, 2.97]}, "guest_Voronoi_volume_A3": 13.8, "largest_move_of_the_host_A": 0.05, "guest_Bader_charge_e": 1.6}}], "at_the_boundary": [{"form": "in place of Ir, 1.4 Å from the plane", "such_places_per_nm2": 9.11, "r²SCAN": {"site_without_the_guest": {"neighbours": "7 Al at a mean 2.59 Å and 6 Ir at a mean 2.95 Å", "Voronoi_volume_A3": 13.9}, "guest_to_neighbours_A": {"Ir": [2.56, 2.96, 2.97, 2.99, 2.99, 3.03], "Al": [2.65, 2.68, 2.68, 2.71, 2.72, 2.72, 2.73]}, "guest_Voronoi_volume_A3": 14.7, "largest_move_of_the_host_A": 0.11, "guest_Bader_charge_e": 1.6, "segregation_energy_eV": -0.89}}, {"form": "in place of Ir, 2.5 Å from the plane (the tightest site)", "such_places_per_nm2": 9.11, "r²SCAN": {"site_without_the_guest": {"neighbours": "8 Al at a mean 2.60 Å and 6 Ir at a mean 3.00 Å", "Voronoi_volume_A3": 13.5}, "guest_to_neighbours_A": {"Al": [2.63, 2.64, 2.64, 2.65, 2.66, 2.67, 2.68, 2.69], "Ir": [2.88, 2.88, 3.02, 3.02, 3.02, 3.03]}, "guest_Voronoi_volume_A3": 14.1, "largest_move_of_the_host_A": 0.1, "guest_Bader_charge_e": 1.6, "segregation_energy_eV": -0.19}}, {"form": "in place of Ir, on the plane (the roomiest site)", "such_places_per_nm2": 4.56, "r²SCAN": {"site_without_the_guest": {"neighbours": "8 Al at a mean 2.63 Å and 6 Ir at a mean 3.05 Å", "Voronoi_volume_A3": 14.2}, "guest_to_neighbours_A": {"Al": [2.57, 2.69, 2.69, 2.79, 2.81, 2.81, 2.81, 2.81], "Ir": [2.91, 2.92, 2.92, 2.92, 3.09, 3.09]}, "guest_Voronoi_volume_A3": 15.1, "largest_move_of_the_host_A": 0.12, "guest_Bader_charge_e": 1.6, "segregation_energy_eV": 0.25}}], "lowest_form": {"segregation_energy_eV": {"r²SCAN": -0.89, "PBEsol": -0.83, "RPBE": -0.81}, "agreement": "The methods agree on the sign. In r²SCAN, PBEsol and RPBE the boundary binds the guest. They span 0.08 eV, or 9% of the largest."}, "cohesion": {"method": "The cell is parted at a cut whose work is within 3% of the least that was found for the clean boundary, by 13 Å of vacuum, with a dipole correction, and relaxed. The change in the work of separation is the guest's energy on the faces less that in its lowest form at the boundary (Rice and Wang's measure), so a positive one strengthens it and a negative one embrittles it. This is ideal brittle parting, with no plasticity, and it matters only as far as the guest gathers there. r²SCAN relaxed 2 of the potential's forms on the faces.", "lab_check": "Too few measurements could be compared to pass or fail our changes to cohesion in conducting compounds. r²SCAN had the right sign for 0 of 2 guests that mechanical tests find to strengthen NiAl's boundaries, or for 2 of 2 with the guest left where the cut finds it. No other compound was checked.", "with_the_guest_in_its_lowest_form_on_or_just_under_either_face": {"form": "1.3 Å beyond the outermost plane of a face that ends in Al and Ir, with one Ir site left empty on the other face", "r²SCAN": {"site_without_the_guest": {"neighbours": "5 Al at a mean 2.51 Å and 3 Ir at a mean 2.92 Å"}, "guest_to_neighbours_A": {"Ir": [2.61, 2.61, 2.77], "Al": [2.77, 3.25, 3.25]}, "largest_move_of_the_host_A": 0.26, "guest_Bader_charge_e": 1.44, "change_in_work_function_eV": -0.56, "segregation_energy_eV": -2.97}, "change_in_work_of_separation_eV_per_guest": {"r²SCAN": -2.07, "PBEsol": -2.2, "RPBE": -1.79}, "at_this_coverage": {"r²SCAN": {"J_m2": -0.38, "percent_of_the_clean_work": -9.1}}, "agreement": "The methods agree on the sign. In r²SCAN, PBEsol and RPBE it lowers the work of separation of the boundary. They span 0.41 eV, or 19% of the largest."}, "with_the_guest_left_where_that_cut_finds_it": "the same form"}, "structure": {"about": "The lowest form at the boundary, relaxed in r²SCAN, in Å, from the guest outwards. The boundary is normal to z.", "cell": [[8.467, 5.185, 0.0], [-8.467, 5.185, 0.0], [0.0, 0.0, 24.784]], "atoms": "Mg 0.00 0.00 0.00; Ir 0.00 -0.10 2.56; Al 0.00 2.64 -0.13; Al -2.16 0.86 -1.32; Al 2.16 0.86 -1.32; Al 0.00 -0.90 -2.56; Al -2.21 -0.95 1.26; Al 2.21 -0.95 1.26; Al 0.00 -2.73 -0.16; Ir 2.14 1.67 1.18; Ir -2.15 1.67 1.18; Ir -2.07 -1.73 -1.29; Ir 2.07 -1.73 -1.29; Ir 0.00 1.68 -2.51; Al 0.00 2.49 2.52; Al 0.00 -2.64 2.51; Ir -4.24 -0.04 -0.17; Ir 4.24 -0.04 -0.17; Ir -2.13 3.43 -1.33; Ir 2.13 3.43 -1.33; Ir 2.11 -3.53 1.20; Ir -2.13 -3.53 1.20; Al -2.11 0.84 3.68; Al 2.11 0.84 3.68; Ir -2.11 -0.03 -3.78; Ir 2.11 -0.03 -3.78; Ir 0.00 -3.49 -2.59; Ir -2.12 -1.76 3.74; Ir 2.12 -1.76 3.74; Al 4.25 2.54 -0.14; Al -4.25 2.54 -0.14; Ir -4.25 -0.02 2.58; Ir 4.25 -0.02 2.58; Al 0.00 4.29 -2.56; Al -4.22 -0.90 -2.54; Al 4.22 -0.90 -2.55; Al -2.11 2.57 -3.76; Al 2.11 2.57 -3.76; Al 0.00 -0.89 4.95; Al -2.12 -2.61 -3.76; Al 2.12 -2.61 -3.76; Al 0.00 0.85 -4.98; Ir 0.00 5.14 -0.18; Ir -4.24 1.70 -2.59; Ir 4.24 1.70 -2.59; Ir 0.00 1.71 4.98; Ir 0.00 -1.75 -5.00; Ir -2.11 3.42 3.73; Ir 2.11 3.42 3.73; Al 4.23 2.55 2.54; Al -4.23 2.55 2.54; Ir 0.00 5.14 2.57; Ir 0.00 3.44 -5.00; Ir 0.00 -3.47 4.98; Al -6.34 -0.93 1.21; Al 6.34 -0.93 1.21; Al -6.34 0.85 -1.30; Al 6.34 0.85 -1.30; Ir -2.12 -0.02 6.18; Ir 2.12 -0.02 6.18; Al 0.00 4.30 4.95; Al -4.24 -0.89 4.95; Al 4.24 -0.89 4.95; Al 4.23 0.84 -5.00; Al -4.23 0.84 -5.00; Al 0.00 -4.34 -5.00; Al 2.12 -0.88 -6.23; Al -2.12 -0.88 -6.23; Ir -4.23 1.71 4.98; Ir 4.23 1.71 4.98; Ir -4.23 -1.75 -5.00; Ir 4.23 -1.75 -5.00; Ir 2.12 1.72 -6.21; Ir -2.12 1.72 -6.21; Al -2.11 2.58 6.17; Al 2.12 2.58 6.17; Al -2.12 -2.61 6.17; Al 2.12 -2.61 6.17; Ir -6.35 -0.02 -3.78; Ir 6.35 -0.02 -3.78; Al -6.36 0.84 3.70; Al 6.36 0.84 3.70; Ir 0.00 -0.01 -7.41; Ir -2.12 -3.47 -6.21; Ir 2.12 -3.47 -6.22; Al 0.00 0.85 7.40; Ir 0.00 -1.74 7.40; Al 0.00 2.59 -7.45; Al 0.00 -2.60 -7.45; Ir 0.00 3.45 7.40; Ir 4.23 -0.01 -7.41; Ir -4.23 -0.01 -7.41; Al 4.23 0.85 7.40; Al -4.23 0.85 7.40; Al 0.00 -4.33 7.40; Ir -4.24 -1.74 7.40; Ir 4.24 -1.74 7.40; Ir -6.35 -0.01 6.18; Ir 6.35 -0.02 6.18; Al 2.12 -0.87 8.63; Al -2.12 -0.87 8.63; Al 6.35 -0.88 -6.23; Al -6.35 -0.88 -6.23; Al 4.23 2.59 -7.45; Al -4.23 2.59 -7.45; Al 2.12 0.86 -8.70; Al -2.12 0.86 -8.70; Ir 2.12 1.72 8.62; Ir -2.12 1.72 8.62; Ir 0.00 5.18 -7.42; Ir 2.12 -1.73 -8.67; Ir -2.12 -1.73 -8.67; Ir -2.12 -3.46 8.62; Ir 2.12 -3.46 8.62; Ir 2.12 3.46 -8.67; Ir -2.12 3.46 -8.67; Ir 0.00 0.00 9.82; Al 0.00 -0.84 -9.86; Ir 0.00 1.74 -9.82; Al 0.00 2.59 9.85; Al 0.00 -2.59 9.85; Ir 0.00 -3.45 -9.82; Ir -4.23 -0.01 9.82; Ir 4.23 -0.01 9.82; Al 6.35 -0.87 8.63; Al -6.35 -0.87 8.63; Al 4.23 -0.84 -9.86; Al -4.23 -0.84 -9.86; Al 0.00 4.35 -9.86; Al -6.35 0.86 -8.70; Al 6.35 0.86 -8.70; Ir 4.23 1.74 -9.82; Ir -4.23 1.74 -9.82; Al 4.23 2.59 9.85; Al -4.23 2.59 9.85; Ir 0.00 5.18 9.82; Al 2.12 0.86 11.10; Al -2.12 0.86 11.10; Ir 2.12 0.04 -11.19; Ir -2.12 0.04 -11.19; Ir -2.12 -1.72 11.07; Ir 2.12 -1.72 11.07; Al 2.12 -2.55 -11.19; Al -2.12 -2.55 -11.19; Al 2.12 2.63 -11.19; Al -2.12 2.63 -11.19; Ir 2.12 3.46 11.07; Ir -2.12 3.46 11.07; Al 0.00 -0.84 12.26; Ir 0.00 1.74 12.23; Ir 0.00 -3.45 12.23; Al 6.35 0.86 11.10; Al -6.35 0.86 11.10; Ir 6.35 0.04 -11.19; Ir -6.35 0.04 -11.19; Al 4.23 -0.84 12.26; Al -4.23 -0.84 12.26; Al 0.00 4.35 12.26; Ir 4.23 1.74 12.23; Ir -4.23 1.74 12.23"}, "run_times": ["relaxations with the learned potential PET-MAD, which propose the guest's sites, 3 runs (128 to 160 atoms): 41 to 146 s each on 16 vCPUs (AMD EPYC, Intel Xeon).", "r²SCAN relaxation, 7 runs (128 to 160 atoms): 139 to 675 s each on 8 vCPUs (AMD EPYC, AMD EPYC 9755, Intel Xeon).", "r²SCAN single point, with a search for lower electronic states, in the DFT code (128 atoms): 34 s on one H200.", "r²SCAN single point, with a search for lower electronic states, in the DFT code, 5 runs (128 to 160 atoms): 497 to 1,917 s each on 16 vCPUs (AMD EPYC, AMD EPYC 9755, Intel Xeon, Intel Xeon 6975P-C).", "PBEsol stresses of the perfect crystal, for its lattice, in the DFT code (2 atoms): 8 s on 16 vCPUs (AMD EPYC).", "PBEsol single point, with a search for lower electronic states, in the DFT code, 3 runs (128 to 160 atoms): 93 to 649 s each on 16 vCPUs (AMD EPYC, Intel Xeon).", "PBEsol single point, with a search for lower electronic states, in the DFT code, 3 runs (128 to 160 atoms): 16 to 24 s each on one H200.", "RPBE stresses of the perfect crystal, for its lattice, in the DFT code (2 atoms): 8 s on 16 vCPUs (AMD EPYC).", "RPBE single point, with a search for lower electronic states, in the DFT code, 3 runs (128 to 160 atoms): 63 to 401 s each on 16 vCPUs (AMD EPYC, Intel Xeon).", "RPBE single point, with a search for lower electronic states, in the DFT code, 3 runs (128 to 160 atoms): 19 to 29 s each on one H200.", "r²SCAN single point, with a search for lower electronic states, in the DFT code, 2 runs (160 atoms): 49 to 74 s each on one H100.", "r²SCAN relaxation (160 atoms): 16 s on one H200.", "r²SCAN relaxation, 3 runs (160 atoms): 381 to 683 s each on 16 vCPUs (AMD EPYC, Intel Xeon)."]}